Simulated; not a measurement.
{"formula": "HfNb2Ga", "space_group": "Cmcm", "property": "Bader charges", "method": {"name": "r²SCAN, with Bader's analysis of the density", "program": "our DFT code", "known_error": "In our tests on over 100 crystals, our DFT code's and VASP's mean charges of an element differed by 0.01 e in the median, and by about 0.3 e at most, in perchlorates, where our DFT code's match a calculation with all the electrons."}, "notes": ["A Bader charge is not an oxidation state: in a salt it's usually smaller, and in an alloy it also counts how the atoms share the space.", "Our own script averages the atoms' charges, and gives any maximum of the density on a bond between two like atoms of a non-metal or metalloid to those atoms.", "Electrons between the atoms, as in an electride, count as an atom's unless the density has a maximum there.", "The values leave out spin–orbit coupling."], "caution": "The crystal's structure or ground state is in some doubt; see the notes after the results.", "structure": {"cell": {"a": 3.483, "b": 20.004, "c": 4.216}, "sites": [["Hf", "4c", 0, 0.1958, 0.25], ["Nb", "4c", 0, 0.5659, 0.25], ["Nb", "4c", 0, 0.9433, 0.25], ["Ga", "4c", 0, 0.3357, 0.25]], "relaxed_in": "r²SCAN", "starting_structure": "a calculated one from the Alexandria database"}, "values": {"mean_charges_e": {"Hf": 1.29, "Nb": 0.11, "Ga": -1.51}, "mean_basin_volumes_Å3": {"Hf": 16.5, "Nb": 17.7, "Ga": 21.6}}, "ground_state": {"method": "r²SCAN", "program": "our DFT code", "energy_above_hull_meV_per_atom": 41, "magnetic_order": "none"}, "notes_on_the_results": {"notes": ["The remaining notes are on the crystal's structure and ground state.", "The crystal's relaxation moved far from the starting structure."]}, "run_times": {"this_property": ["Our DFT code, r²SCAN single point with Bader charges (8 atoms, 640 k-points): 41 s on 4 vCPUs (AMD EPYC)."]}}